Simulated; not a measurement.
{"formula": "Mg6NiRh2", "space_group": "P4_2/mnm", "property": "plasma frequency and Fermi velocity", "method": {"name": "r²SCAN", "program": "The DFT code and BoltzTraP2 26.3.1", "known_error": "In our tests on 28 metals, its plasma frequencies missed the measured ones by 13% in the median and were mostly too high, most of all in the magnets Fe and FeSn, at 1.7 and 2.6 times the measured."}, "notes": ["BoltzTraP2 interpolated the bands from 1210 irreducible k-points. The sums over the Fermi surface are at 300 K, without spin–orbit coupling. The plasma frequency is Drude's, unscreened. All electrons are taken to have one mean free path λ, which isn't calculated. Correlations that make electrons heavier are left out."], "structure": {"cell": {"a": 8.259, "c": 4.343}, "sites": [["Mg", "4f", 0.3763, 0.3763, 0], ["Mg", "8i", 0.0317, 0.3093, 0], ["Ni", "2a", 0, 0, 0], ["Rh", "4g", 0.2971, 0.7029, 0]], "relaxed_in": "r²SCAN", "starting_structure": "a calculated one from the Alexandria database"}, "values": {"plasma_frequency_eV": 4.64, "rms_fermi_velocity_1e5_m_per_s": 5.31, "resistivity_times_mean_free_path_1e-16_ohm_m2": 13.2, "lowest_plasma_frequency_eV": 4.56, "highest_plasma_frequency_eV": 4.68, "resistivity_times_mean_free_path_along_best_axis_1e-16_ohm_m2": 13.0, "resistivity_times_mean_free_path_along_worst_axis_1e-16_ohm_m2": 13.4}, "ground_state": {"method": "r²SCAN", "program": "dft", "energy_above_hull_meV_per_atom": 33, "magnetic_order": "none"}, "notes_on_the_results": {"notes": ["The plasma frequency is 4.68 eV in the ab plane and 4.56 along c, with a root mean square of 4.64. On their own k-mesh, these sums have 0.48 states per eV and atom at the Fermi level.", "The resistivity times λ is 13.4 × 10⁻¹⁶ Ω m² in the ab plane and 13.0 along c, with a harmonic mean of 13.2."]}, "run_times": {"this_property": ["r²SCAN single point with band energies, 10 runs (18 atoms, 160 k-points): from 9 s (bands at 40 k-points) to 47 s (bands at 605 k-points) on 16 vCPUs, summing to 3.9 min.", "BoltzTraP2, band interpolation and Boltzmann transport, 5 runs (18 atoms, 8 bands): from 4 s (40 irreducible k-points) to 13 s (1,210 irreducible k-points) on 4 vCPUs (AMD EPYC), summing to 34 s.", "Together these used 64 vCPU-minutes."]}}